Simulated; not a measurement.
{"subject": "Diffusion of one Cu adatom on Ni(111) under 1.5% of biaxial compression", "series": ["Adatoms on Ni(111) under 1.5% of biaxial compression, in which the adatom changes", "Cu adatoms on Ni(111), under strain, in which the biaxial strain changes"], "substrate": "The cell has Ni₆₄ and one adatom, in 9.90 × 9.90 Å at 60°, and is 22.0 Å high. It was cut from the fcc crystal (a = 3.554 Å in RPBE), with close-packed rows along x, and its lowest 32 atoms are held. In RPBE the slab's moments of over 0.3 μB are all parallel. The clean slab was relaxed in each semilocal method, also from one random shake, which found nothing lower by over 0.02 eV. No other reconstruction was tried, whatever the real face does.", "method": {"RPBE": "Plane-wave PAW in the DFT code, with a cutoff of 420 eV (the middle of a smooth one), 3 × 3 k-points centred on Γ, Gaussian smearing of 0.15 eV extrapolated to zero, and a dipole correction. Spin is collinear, with a free moment. Each site and saddle is converged to 0.03 eV/Å on DFT's own forces, and each saddle's DFT curvature along its path is negative or nearly zero, unless a doubt says otherwise. Forces had an SCF tolerance of 1e-6 eV an atom, which is looser than the default. Each energy had the default, and the program's search for lower electronic states. In a magnetic slab that search keeps the order of the slab's moments.", "r²SCAN+rVV10": "Converged in the same way at its own lattice constant (-2.5%), with a cutoff of 510 eV. Its points began at RPBE's, and it had no search of its own for other sites or paths.", "search": "The learned potential PET-OMat-S v1.0.0, corrected to this case's 9 RPBE points, proposed the structures. From 6 unlike places it found 2 sites and traced 1 path between sites, and 4 exchanges with one surface atom, of which DFT followed the lowest if it came within about 0.6 eV of the hops. Every energy here is DFT's, but which sites a saddle joins, and the stability of each point in other directions, rest on that corrected potential. An exchange that DFT didn't follow can still end far below the adatom's lowest site.", "left_out": "The energies have no zero-point or thermal part, and no spin–orbit coupling. The cell is neutral, and the surface has no defects but those named."}, "known_errors": ["No measurement on a strained, capped, alloyed or partly covered metal was compared. Against 87 measured barriers on flat faces, mostly of metals, r²SCAN+rVV10's median error is 26% (0.08 eV), more often too high than too low, which misses our mark of 20%. Between cases that share an adatom or a substrate and differ by over 0.1 eV, it has the right order in 169 of 186 pairs, with a mean error of 47% of the mean difference. The measurements have errors too, and those of different laboratories sometimes differ severalfold. On the 67 that all three have, the median errors are 25% in r²SCAN+rVV10, 26% in PBEsol and 19% in RPBE.", "Against 26 measured adsorption energies of metal atoms, nearly all on metals, r²SCAN+rVV10's median error is 26% (0.53 eV; always guessing the measured median gives 15%), and it binds too strongly in 21. That misses our mark of 10%.", "A harder search from other starts, begun on another potential, was made for 24 random cases of this sort. It changed none of 31 barriers by over 0.03 eV, and 2 more had a value in only one of the searches. Rearranged structures are only met by chance, and it met one over 0.1 eV below the usual search's lowest in 1 of those cases. In one its lowest site was 1.6 eV (20%) higher.", "In 15 random cases on flat metals, two more layers with a finer k-mesh and more vacuum changed barriers by a mean of 0.01 eV (2% of their mean size) and at most 0.03 eV, and adsorption energies by a mean of 0.04 eV (1% or less of their mean size) and at most 0.14 eV. In 1 case the larger cell gave no barrier. In one more the two cells' lowest sites were unlike structures, 2.8 eV apart.", "In 11 random cases on flat metals, a wider cell changed barriers by a mean of 0.01 eV (3% of their mean size) and at most 0.07 eV, and adsorption energies by a mean of 0.04 eV (1% of their mean size) and at most 0.11 eV. In one more the two cells' lowest sites were unlike structures, 1.1 eV apart."], "meanings": "An adsorption energy is from the clean slab and the free atom, and is negative where the atom binds. A barrier for hopping is the highest saddle on the lowest route that was found from the adatom's lowest site to a copy of it, less that site's energy. A structure counts as rearranged, and not as a site, if an atom of the slab has left its place, or if the adatom lies over 2 Å below where it would touch the slab from above (by covalent radii).", "energies_eV": {"barrier for hopping, in the easiest direction": {"RPBE": 0.059, "r²SCAN+rVV10": 0.075}, "adsorption energy": {"RPBE": -2.524, "r²SCAN+rVV10": -3.334}}, "rates_per_second": {"about": "At 25, 100, 250 and 400 °C, for crossing one copy of that saddle from the site that its barrier counts from, by transition-state theory with no tunnelling or recrossing. Every method takes RPBE's prefactors, which treat the adatom alone, on a held slab, as a quantum harmonic oscillator. The prefactors haven't been checked against measurements, and an error of 0.1 eV in a barrier changes a rate 49-fold at 25 °C and 5.6-fold at 400 °C.", "hopping, in the easiest direction": {"prefactor": "1.7e12, 1.7e12, 1.7e12, 1.7e12 (from vibrations of 2.3, 2.3 and 5.4 THz at the site, and 3.0 and 5.5 THz across the saddle)", "RPBE": "1.7e11, 2.7e11, 4.6e11, 6.2e11", "r²SCAN+rVV10": "9.2e10, 1.7e11, 3.2e11, 4.7e11"}}, "routes_in_RPBE": {"barrier for hopping, in the easiest direction": "Routes of this height span the whole plane. On the corrected potential one of them has 2 moves, of 1.4 and 1.4 Å, and advances by (1.2, -2.1) Å."}, "sites_and_saddles_in_RPBE": {"lowest site": {"place": "an fcc hollow (above no atom of the second layer)", "nearest_neighbours_A": "3 Ni at 2.41", "height_over_the_clean_slab's_outermost_atom_A": 1.92, "most_displaced_atom_of_the_slab": "Ni, by 0.03 Å", "adatom's_Bader_charge_e": 0.09, "adatom's_Hirshfeld_moment_muB_along_the_top_layer's": 0.05, "change_in_the_work_function_eV": -0.45, "atoms_around_the_adatom_A": "Cu 0.00 0.00 0.00; Ni 0.00 1.45 -1.92; Ni -1.26 -0.73 -1.92; Ni 1.26 -0.73 -1.92; Ni -2.47 1.43 -1.90; Ni 2.47 1.43 -1.90; Ni 0.00 -2.86 -1.90"}, "saddle of the hop": {"energy_over_the_lowest_site_eV": 0.059, "place": "a bridge", "nearest_neighbours_A": "2 Ni at 2.35, 1 Ni at 2.78", "height_over_the_clean_slab's_outermost_atom_A": 1.92, "most_displaced_atom_of_the_slab": "Ni, by 0.07 Å", "adatom's_Bader_charge_e": 0.09, "adatom's_Hirshfeld_moment_muB_along_the_top_layer's": 0.04, "change_in_the_work_function_eV": -0.45, "adatom's_rough_share_of_the_motion_along_the_path": 0.99, "atoms_around_the_adatom_A": "Cu 0.00 0.00 0.00; Ni 0.67 1.10 -1.97; Ni -0.61 -1.13 -1.97; Ni -1.80 1.04 -1.85; Ni 1.86 -1.08 -1.86; Ni -0.59 3.21 -1.91; Ni -3.07 -1.10 -1.91; Ni 0.65 -3.24 -1.92; Ni 3.13 1.06 -1.92; Ni -0.59 0.34 -3.98; Ni 1.89 3.21 -1.93; Ni -1.83 -3.24 -1.93"}, "other site 1": {"energy_over_the_lowest_site_eV": 0.016, "place": "an hcp hollow (above an atom of the second layer)", "nearest_neighbours_A": "3 Ni at 2.41", "height_over_the_clean_slab's_outermost_atom_A": 1.93, "most_displaced_atom_of_the_slab": "Ni, by 0.02 Å", "adatom's_Bader_charge_e": 0.09, "adatom's_Hirshfeld_moment_muB_along_the_top_layer's": 0.04, "change_in_the_work_function_eV": -0.45, "atoms_around_the_adatom_A": "Cu 0.00 0.00 0.00; Ni -1.26 0.72 -1.93; Ni 1.26 0.72 -1.93; Ni 0.00 -1.45 -1.93; Ni 0.00 2.86 -1.91; Ni -2.47 -1.43 -1.91; Ni 2.48 -1.43 -1.91; Ni 0.00 0.00 -3.98"}}, "clean_surface": {"work_function_eV": {"RPBE": 4.92, "r²SCAN+rVV10": 5.04}, "top_layer's_d_band_centre_from_the_Fermi_level_eV": {"RPBE": {"Ni": -1.44}}, "largest_Hirshfeld_moment_of_an_atom_muB": {"RPBE": 0.69, "r²SCAN+rVV10": 0.82}}, "free_atom": {"moment_muB": {"RPBE": 1.0, "r²SCAN+rVV10": 1.0}}, "run_times": ["r²SCAN+rVV10 relaxation of a bulk metal in the DFT code (1 atoms): 9 s on 8 vCPUs (AMD EPYC).", "r²SCAN+rVV10 relaxation of a clean slab (64 atoms): 309 s on 16 vCPUs (AMD EPYC).", "RPBE relaxation of a bulk metal in the DFT code (1 atoms): 8 s on 8 vCPUs (AMD EPYC).", "RPBE relaxation of a clean slab, 2 runs (64 atoms): 27 to 422 s each on 16 vCPUs (AMD EPYC, AMD EPYC 9755).", "search for sites and paths on the learned potential PET-OMat-S v1.0.0 (65 atoms): 137 s on 8 vCPUs (AMD EPYC).", "RPBE single points that steer the search in the DFT code, 3 runs (65 atoms): 80 to 241 s each on 16 vCPUs (AMD EPYC, Intel Xeon).", "search for sites and paths on the learned potential PET-OMat-S v1.0.0, corrected to the DFT points so far, 2 runs (65 atoms): 99 to 154 s each on 8 vCPUs (AMD EPYC).", "RPBE points that settle a minimum, and its search for lower states, in the DFT code, 2 runs (65 atoms): 228 to 233 s each on 16 vCPUs (AMD EPYC, Intel Xeon).", "RPBE points that settle a saddle, and its search for lower states, in the DFT code (65 atoms): 246 s on 16 vCPUs (AMD EPYC).", "RPBE single point of a clean slab, with the search for lower states, in the DFT code (64 atoms): 263 s on 16 vCPUs (Intel Xeon).", "RPBE states of a free atom in the DFT code (1 atoms): 11 s on 8 vCPUs (AMD EPYC).", "RPBE single points for the adatom's vibrations in the DFT code, 2 runs (65 atoms): 344 to 647 s each on 16 vCPUs (AMD EPYC, Intel Xeon).", "r²SCAN+rVV10 single point of a clean slab, with the search for lower states, in the DFT code (64 atoms): 328 s on 16 vCPUs (AMD EPYC).", "r²SCAN+rVV10 states of a free atom in the DFT code (1 atoms): 30 s on 8 vCPUs (AMD EPYC).", "r²SCAN+rVV10 points that settle a minimum, and its search for lower states, in the DFT code, 2 runs (65 atoms): 347 to 522 s each on 16 vCPUs (AMD EPYC).", "r²SCAN+rVV10 points that settle a saddle, and its search for lower states, in the DFT code (65 atoms): 719 s on 16 vCPUs (Intel Xeon)."]}